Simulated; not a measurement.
{"formula": "MgIn2Te4", "space_group": "R-3m", "property": "effective masses", "method": {"name": "r²SCAN+rVV10 without spin–orbit coupling or phonons, as the bare bands' conductivity masses, averaged over each edge's carriers at 300 K", "program": "The DFT code and BoltzTraP2 26.3.1", "known_error": "In our tests against HSE06 with spin–orbit coupling, r²SCAN's mean masses were 8% off for the electrons of 12 semiconductors and 13% off for the holes of nine, which were mostly too light."}, "notes": ["A carrier's mass is the harmonic mean over directions.", "The distance to the next band is the least at one k-point, among the states within 0.1 eV of the edge.", "Spin–orbit coupling on its heavy atoms can change the masses markedly.", "Coordinates of k are in the reciprocal axes of the conventional cell.", "The remaining notes are on the crystal's structure and ground state.", "Without spin–orbit coupling, a narrow gap in r²SCAN+rVV10 of a compound of Sb, Te, Hg or Tl can be too wide as well as too narrow.", "With spin–orbit coupling a gap in r²SCAN+rVV10 is usually too narrow, so it needn't be nearer the real one than the gap without."], "caution": "Some of these results are doubtful; see the notes after them.", "structure": {"cell": {"a": 4.381, "c": 43.156}, "sites": [["Mg", "3a", 0, 0, 0], ["In", "6c", 0, 0, 0.2365], ["Te", "6c", 0, 0, 0.1275], ["Te", "6c", 0, 0, 0.2993]], "relaxed_in": "r²SCAN+rVV10", "starting_structure": "a guess, made by putting other elements into a known structure and scaling its cell"}, "values": {"electron_mass_mₑ": 0.12, "electron_masses_by_direction_mₑ": {"in the ab plane": 0.12, "along c": 0.14}, "electron_density_of_states_mass_mₑ": 0.12, "effective_density_of_conduction_states_at_300_K_per_cm3": 1e+18, "conduction_bottom_at": "Γ", "distance_to_the_next_conduction_band_eV": 0.87, "hole_mass_mₑ": 1.4, "hole_masses_by_direction_mₑ": {"in the ab plane": 0.94, "along c": 43}, "hole_density_of_states_mass_mₑ": 5.7, "effective_density_of_valence_states_at_300_K_per_cm3": 3.4e+20, "valence_top_at": "near k = (0, 0.12, 0.61)", "distance_to_the_next_valence_band_eV": 0.0}, "ground_state": {"method": "r²SCAN+rVV10", "program": "dft", "energy_above_hull_meV_per_atom": 11, "magnetic_order": "none"}, "notes_on_the_results": {"notes": ["With spin–orbit coupling the valence top is at Γ, so the holes' masses may differ from these.", "The remaining notes are on the crystal's structure and ground state.", "The crystal lies 11 meV per atom above another structure of this formula, one from the Materials Project in space group I-4."]}, "run_times": {"this_property": ["r²SCAN+rVV10 single point with band energies, 2 runs (7 atoms, 98 k-points): 8 s (bands at 1 k-point) and 11 s (bands at 30 k-points) on 4 vCPUs (AMD EPYC).", "r²SCAN+rVV10 single point with band energies, 5 runs (7 atoms, 98 k-points): from 7 s (bands at 156 k-points) to 10 s (bands at 320 k-points) on 16 vCPUs (AMD EPYC), summing to 42 s.", "BoltzTraP2, band interpolation and Boltzmann transport (7 atoms, 3 bands, 660 irreducible k-points): 18 s on 4 vCPUs (AMD EPYC).", "Together these used 14 vCPU-minutes."]}}